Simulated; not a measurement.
{"formula": "Ni3Pt", "space_group": "I4/mmm", "property": "surface energy and work function", "of": {"face": "(1 1 2)", "termination": "Ni3Pt, with Ni3Pt at 2.09 Å beneath it as cut"}, "method": {"name": "r²SCAN on a slab", "program": "dft", "known_error": "In our r²SCAN tests on four faces of Fe and Ni, work functions were 0.25 to 1.0 eV too low, and Fe's mean surface energy matched measurement; other magnets' are untested."}, "notes": ["The slab was started in the crystal's magnetic order, and no other was tried at the face.", "The surface stress is rough: in our test on one face of a metal, it went from 0.8 to 1.9 N/m with the mesh and the thickness.", "The moments are sizes, for each element's outermost atoms, however deep those lie. Each is within a sphere whose radius is about 0.4 of its atom's shortest bond, so a change in that bond at the face changes the value by that alone.", "The cut breaks 26.4 Ni–Ni (2.56 to 2.57 Å) and 26.4 Ni–Pt (2.56 to 2.57 Å) bonds per nm², for the two new faces together.", "The slab is bare and stoichiometric. A learned potential (PET-OMat) chose its cut and starting positions, from which r²SCAN relaxed it. A reconstruction may have been missed, and no other thickness was tried.", "The values leave out spin–orbit coupling.", "The remaining notes are on the crystal's structure and ground state.", "r²SCAN can give a metal moments that are too large, or that the real one lacks, and can choose the wrong order."], "structure": {"cell": {"a": 3.629, "c": 7.211}, "sites": [["Ni", "2a", 0, 0, 0], ["Ni", "4d", 0, 0.5, 0.25], ["Pt", "2b", 0, 0, 0.5]], "relaxed_in": "r²SCAN", "starting_structure": "a calculated one from the Materials Project", "slab": {"atoms": 20, "thickness_A": 10.5, "surface_cell": {"a": 4.43, "b": 5.13, "gamma": 90.0}}}, "values": {"surface_energy_J_per_m2": 1.88, "work_function_eV": 4.93, "tensile_surface_stress_averaged_over_directions_N_per_m": 2.3, "outer_atoms_move_out_from_slab_middle_A": {"Ni": -0.02, "Pt": 0.0}, "moment_within_spheres_of_topmost_atoms_μB": {"Ni": 0.95, "Pt": 0.35}, "their_moment_within_spheres_in_the_crystal_μB": {"Ni": 0.87, "Pt": 0.4}}, "ground_state": {"method": "r²SCAN", "program": "dft", "energy_above_hull_meV_per_atom": 0, "magnetic_order": "ferromagnetic"}, "run_times": {"this_property": ["The learned potential PET-OMat, first guess at the structure, which DFT may not use (4 atoms): 10 s on 4 vCPUs (AMD EPYC).", "The learned potential PET-OMat, screening and relaxations of candidate slabs, 3 runs (at most 96 atoms): from 17 s (1 face) to 66 s (13 faces) on 16 vCPUs, summing to 1.9 min.", "r²SCAN relaxation in a fixed cell, 4 runs (spin-polarised, cell with vacuum): from 33 s (12 atoms, 100 k-points, 5 steps) to 2.4 min (32 atoms, 54 k-points, 4 steps) on 16 vCPUs (AMD EPYC), summing to 4.8 min.", "r²SCAN single point, 5 runs (spin-polarised): from 25 s (12 atoms, 225 k-points, cell with vacuum) to 4.1 min (32 atoms, 104 k-points, cell with vacuum) on 16 vCPUs (AMD EPYC), summing to 8.7 min.", "r²SCAN single point, 3 runs (4 atoms, spin-polarised): from 73 s (4,050 k-points) to 2.4 min (4,433 k-points) on 4 vCPUs (AMD EPYC), summing to 4.8 min.", "Together these used 4.4 vCPU-hours.", "These runs were for 4 cuts of its faces together."]}}